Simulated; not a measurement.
{"formula": "Cr2MnRu", "space_group": "Pmmm", "property": "orbital make-up of the electronic states", "method": {"name": "r²SCAN, with Löwdin's projections of the states", "program": "our DFT code", "known_error": "In our tests on 61 crystals, our DFT code and VASP agreed within 0.05 eV on a centre and 1 point on a share nine times in ten, but another choice of orbitals often changes a share by 10 to 60% of itself, and typically moves a centre by 0.1 eV, or by 0.3 for an early metal's d and 0.7 for a metal's p."}, "notes": ["Our DFT code projects the states on free atoms' orbitals, made orthogonal by Löwdin's method, and our own script averages over energy, so counts and shares are approximate.", "A shell's centre is the mean energy of the middle 80% of its filled states, over all its element's atoms, and its marks are the means around their 10% and 90% points. Its count includes its share of the bonds, so a formally empty shell has one too.", "Energies are from the Fermi level, and states are counted down to −12 eV, or −17 for Cr 3d. A shell may have gaps between its marks, so its centre is a mean and needn't be a level. Weight in a distant band can pull a mark far out, and the centre too.", "Densities of states are of both spins, and are converged to about 5%, except beside narrow peaks and in dips. Those at the Fermi level are averaged over about 0.1 eV, so beside a steep edge they take in its tail.", "The rest of the states lies in shells that aren't named, such as most elements' outer s, or in no orbital, as between the atoms. Most metals' empty p shells aren't projected on, so their neighbours' counts and shares take in part of that weight.", "The remaining notes are on the crystal's structure and ground state.", "r²SCAN puts the magnetic metals Cr, Fe and Co too low in energy beside many of their compounds, so one that has been made can seem unstable, most of all where that element is among its competing phases.", "r²SCAN can give a metal moments that are too large, or that the real one lacks, and can choose the wrong order.", "r²SCAN's large moments on Cr made several metals' volumes over 5% too large in our tests."], "structure": {"cell": {"a": 2.991, "b": 4.224, "c": 4.257}, "sites": [["Cr", "1a", 0, 0, 0], ["Cr", "1f", 0.5, 0.5, 0], ["Mn", "1d", 0.5, 0, 0.5], ["Ru", "1g", 0, 0.5, 0.5]], "relaxed_in": "r²SCAN", "starting_structure": "a calculated one from the Alexandria database"}, "values": {"filled_shells": {"Cr 3d": {"electrons_per_atom": 5.0, "centre_eV": -2.45, "lower_mark_eV": -4.2, "upper_mark_eV": -0.9}, "Mn 3d": {"electrons_per_atom": 5.6, "centre_eV": -2.96, "lower_mark_eV": -4.5, "upper_mark_eV": -1.0}, "Ru 4d": {"electrons_per_atom": 7.5, "centre_eV": -2.68, "lower_mark_eV": -4.6, "upper_mark_eV": -0.7}}, "states_at_the_fermi_level_per_eV_per_atom": 0.63, "mean_states_per_eV_per_atom_in_ranges_from_the_fermi_level": {"−1.5 to 0 eV": 0.89, "−0.3 to 0 eV": 0.73, "0 to 0.3 eV": 0.48, "0 to 1.5 eV": 0.86}, "shares_at_the_fermi_level_percent": {"Cr 3d": 45, "Ru 4d": 37, "Mn 3d": 7, "the rest": 11}, "states_at_the_fermi_level_per_eV_per_atom_of_its_element": {"Cr 3d": 0.56, "Mn 3d": 0.18, "Ru 4d": 0.92}}, "ground_state": {"method": "r²SCAN", "program": "our DFT code", "energy_above_hull_meV_per_atom": 56, "magnetic_order": "ferrimagnetic"}, "notes_on_the_results": {"notes": ["Within 1.5 eV of the Fermi level the density of states, per eV and atom and averaged over about 0.1 eV, is highest (1.42) at +1.45 eV. Within 1.5 eV of the Fermi level it is lowest (0.46) at +0.25 eV."]}, "run_times": {"this_property": ["Our DFT code, r²SCAN single point with density of states (4 atoms, 864 k-points, 5,632-point k-mesh for the density of states, spin-polarised): 38 s on 16 vCPUs (Intel Xeon)."]}}